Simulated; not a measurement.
{"formula": "NaTlHgS2", "space_group": "C2/m", "property": "refractive index and optical absorption", "method": {"name": "r²SCAN+rVV10 by independent particles, moved to HSE06's gap, without excitons, local fields, phonons or spin–orbit coupling", "program": "dft", "known_error": "In our tests on 54 crystals with direct gaps over 1.2 eV, it missed the refractive index measured below the gap by 3% on average, while Abbe numbers were about a quarter too high, and absorption near the edge was often only half the measured."}, "notes": ["If p, d or f levels of Tl and Hg form a band edge, spin–orbit coupling mixes them, which can brighten a weak or forbidden transition, though not one that parity forbids, and can shrink the spread between polarisations.", "The onsets share the error of HSE06's gap. In our tests on 150 semiconductors to which it gave 1 to 4 eV, HSE06 missed the measured gap by 0.3 eV on average, and was up to about 1 eV too narrow in ionic ones.", "Coordinates of k are in the reciprocal axes of the conventional cell.", "The remaining notes are on the crystal's structure and ground state.", "Without spin–orbit coupling, a narrow gap in r²SCAN+rVV10 of a compound of Sb, Te, Hg or Tl can be too wide as well as too narrow."], "structure": {"cell": {"a": 16.044, "b": 4.219, "c": 8.019, "beta": 103.3}, "sites": [["Na", "4i", 0.1535, 0, 0.0487], ["Tl", "4i", 0.2208, 0, 0.6414], ["Hg", "4i", 0.503, 0, 0.7106], ["S", "4i", 0.0822, 0, 0.3286], ["S", "4i", 0.3418, 0, 0.1642]], "relaxed_in": "r²SCAN+rVV10", "starting_structure": "a calculated one from the Alexandria database"}, "values": {"refractive_index_at_long_wavelengths": 2.63, "electronic_permittivity": 6.92, "refractive_index_at_589_nm": 3.35, "refractive_index_at_589_nm_by_polarisation": {"at 4° from c": 2.65, "nearly perpendicular to the bc plane": 3.46, "along b": 3.84}, "birefringence_at_long_wavelengths": 0.439, "birefringence_at_589_nm": 1.198, "abbe_number": null, "onset_of_direct_absorption_at_1_per_μm_eV": 1.86, "onset_above_band_gap_eV": 0.28, "onset_of_direct_absorption_at_10_per_μm_eV": 2.17, "direct_absorption_at_589_nm_per_μm": 4.6, "efficiency_of_an_ideal_solar_cell_0.5_μm_thick_by_direct_absorption_percent": 20.9}, "ground_state": {"method": "r²SCAN+rVV10", "program": "dft", "energy_above_hull_meV_per_atom": 67, "magnetic_order": "none"}, "notes_on_the_results": {"notes": ["Every transition is moved up by 0.43 eV, which makes the least direct gap 1.82 eV, as in HSE06. The band gap in HSE06 is 1.59 eV, and without phonons nothing is absorbed between the two.", "The transition across r²SCAN+rVV10's least direct gap, at a point near k = (0.54, 0, −0.17), is weak: its Kane energy 2|p|²/m is 0.49 eV, as a mean over polarisations. The first transition at that point whose mean Kane energy is 1 eV or more lies 0.41 eV higher.", "Some polarisation reaches 1 per μm at 1.82 eV, and at 2.07 eV all of them do, a spread of 0.25 eV. The first polarisation lies nearly perpendicular to the bc plane and the last at 4° from c, 90° apart.", "Up to 9 eV, the mean ε₂, smoothed by 0.1 eV, has peaks of 9.5 at 4.1 eV and 7.9 at 5.2 eV.", "Light of 589 nm lies above the direct gap, so the index there is the real part of a complex one, which we haven't tested and which can change fast with the wavelength. The mean index doesn't rise from 656 nm to 486, where it is 3.09 and 2.93, so it has no Abbe number.", "Sunlight (AM1.5G) offers 26.0 mA/cm² above the band gap of 1.59 eV, of which a film 500 nm thick on a mirror, with no reflection at its front, absorbs 17.7 by direct transitions. With only the radiative loss of a perfect absorber with that gap, a film's efficiency would be 20.9%."]}, "run_times": {"this_property": ["HSE06 single point with band energies (10 atoms, 80 k-points, bands at 5 k-points): 24 s on 16 vCPUs (Intel Xeon).", "r²SCAN+rVV10 single point with independent-particle optics (10 atoms, 80 k-points, 102 bands, k·p interpolation between the k-points): 46 s on 4 vCPUs (Intel Xeon).", "r²SCAN+rVV10 single point with independent-particle optics (10 atoms, 80 k-points, 1 k-point for the optics, 16 empty bands): 30 s on 4 vCPUs (Intel Xeon).", "Together these used 11 vCPU-minutes."]}}